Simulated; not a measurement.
{"formula": "C16H18AuCl2NO2", "space_group": "P-1", "property": "Bader charges", "method": {"name": "r²SCAN+rVV10, with Bader's analysis of the density", "program": "our DFT code", "known_error": "In our tests on over 100 crystals, our DFT code's and VASP's mean charges of an element differed by 0.01 e in the median, and by about 0.3 e at most, in perchlorates, where our DFT code's match a calculation with all the electrons."}, "notes": ["Sites are numbered by element in the order of the structure's list, and are given only where an element's atoms differ by 0.05 e or more.", "A Bader charge is not an oxidation state: in a salt it's usually smaller, and in an alloy it also counts how the atoms share the space.", "Our own script averages the atoms' charges, and gives any maximum of the density on a bond between two like atoms of a non-metal or metalloid to those atoms.", "The values leave out spin–orbit coupling.", "The remaining notes are on the crystal's structure and ground state.", "In a crystal of molecules, the gap in r²SCAN+rVV10 was typically 35 to 45% narrower than by G₀W₀ in our tests."], "structure": {"cell": {"a": 6.956, "b": 10.703, "c": 12.213, "alpha": 108.48, "beta": 100.34, "gamma": 102.85}, "sites": [["N", "2i", 0.1462, 0.3645, 0.4249], ["H", "2i", 0.0019, 0.8228, 0.7115], ["H", "2i", 0.0343, 0.1958, 0.6494], ["H", "2i", 0.0556, 0.8983, 0.0351], ["H", "2i", 0.0865, 0.9433, 0.5729], ["H", "2i", 0.183, 0.9666, 0.2874], ["H", "2i", 0.218, 0.4441, 0.7209], ["H", "2i", 0.2302, 0.8205, 0.0936], ["H", "2i", 0.2317, 0.5448, 0.1302], ["H", "2i", 0.224, 0.6875, 0.2525], ["H", "2i", 0.2922, 0.9079, -0.0017], ["H", "2i", 0.2974, 0.2416, 0.0338], ["H", "2i", 0.3111, 0.9796, 0.4318], ["H", "2i", 0.3827, 0.6479, 0.766], ["H", "2i", 0.4121, 0.923, 0.3082], ["H", "2i", 0.4183, 0.1133, 0.1913], ["H", "2i", 0.4603, 0.6485, 0.2478], ["H", "2i", 0.4889, 0.8, 0.4332], ["H", "2i", 0.479, 0.697, 0.0131], ["Au", "2i", 0.223, 0.4795, 0.3173], ["C", "2i", 0.0015, 0.8346, 0.5373], ["C", "2i", 0.0428, 0.2308, 0.3849], ["C", "2i", 0.065, 0.2427, 0.5852], ["C", "2i", 0.0758, 0.7091, 0.9079], ["C", "2i", 0.1664, 0.8424, 0.016], ["C", "2i", 0.1703, 0.3819, 0.6261], ["C", "2i", 0.2107, 0.4421, 0.5437], ["C", "2i", 0.2943, 0.6051, 0.2258], ["C", "2i", 0.3224, 0.5863, 0.5739], ["C", "2i", 0.3333, 0.995, 0.3503], ["C", "2i", 0.3554, 0.2574, 0.9607], ["C", "2i", 0.3505, 0.6301, 0.4789], ["C", "2i", 0.4059, 0.6801, 0.6925], ["C", "2i", 0.4536, 0.1407, 0.3768], ["C", "2i", 0.4625, 0.7653, 0.505], ["C", "2i", 0.484, 0.185, 0.2835], ["O", "2i", 0.0999, 0.3033, 0.1588], ["O", "2i", 0.1705, 0.6234, 0.8867], ["Cl", "2i", 0.2371, 0.3685, 0.9139], ["Cl", "2i", 0.2926, 0.0913, 0.8429]], "relaxed_in": "r²SCAN+rVV10", "starting_structure": "a measured one from the Crystallography Open Database"}, "values": {"mean_charges_e": {"N": -1.29, "H": 0.06, "Au": 0.7, "C": 0.15, "O": -1.23, "Cl": -0.25}, "charges_of_unlike_sites_e": {"H1": 0.11, "H2": 0.07, "H3": 0.03, "H4": 0.06, "H5": 0.03, "H6": 0.12, "H7": 0.05, "H8": 0.06, "H9": 0.01, "H10": 0.04, "H11": 0.15, "H12": 0.01, "H13": 0.09, "H14": 0.03, "H15": 0.04, "H16": 0.02, "H17": 0.04, "H18": 0.18, "C1": -0.01, "C2": 0.54, "C3": -0.02, "C4": 1.71, "C5": -0.04, "C6": -0.01, "C7": 0.49, "C8": -0.17, "C9": -0.01, "C10": -0.02, "C11": 0.18, "C12": -0.12, "C13": -0.05, "C14": -0.02, "C15": -0.02, "C16": -0.03, "O1": -1.18, "O2": -1.27, "Cl1": -0.22, "Cl2": -0.29}, "mean_basin_volumes_Å3": {"N": 11.6, "H": 6.5, "Au": 20.6, "C": 9.8, "O": 16.2, "Cl": 30.4}}, "ground_state": {"method": "r²SCAN+rVV10", "program": "our DFT code", "energy_above_hull_meV_per_atom": 226, "magnetic_order": "none"}, "notes_on_the_results": {"notes": ["The remaining notes are on the crystal's structure and ground state.", "Its volume ends 5% smaller than in the measured structure from which it began. The calculation leaves out thermal and zero-point expansion."]}, "run_times": {"this_property": ["Our DFT code, r²SCAN+rVV10 single point with Bader charges (80 atoms, 60 k-points): 35 s on 16 vCPUs (AMD EPYC)."]}}